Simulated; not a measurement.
{"property": "capture of carriers at a defect's level", "host": "Hf₀.₅Zr₀.₅O₂ in hafnia's polar orthorhombic form, with Hf and Zr in alternate (001) planes", "formula": "HfZrO4", "space_group": "Pc", "defect": "Y on a site of Hf next to Y on a site of Hf", "symbol": "Y_Hf–Y_Hf", "level": "(+1/0)", "series": ["Capture at the levels of Y_Hf–Y_Hf in Hf₀.₅Zr₀.₅O₂ in hafnia's polar orthorhombic form, with Hf and Zr in alternate (001) planes", "Capture at the (+1/0) level of Y_Hf in Hf₀.₅Zr₀.₅O₂ in hafnia's polar orthorhombic form, with Hf and Zr in alternate (001) planes, alone and with a neighbouring defect"], "method": "Every value is calculated by DFT, and not measured, in our plane-wave PAW DFT code. Each is under its method's name: the screened hybrid HSE06; DD-r²SCAN, which is r²SCAN with a share of 1/ε∞ = 0.205 of unscreened exact exchange; the middle-range hybrid HISS; or plain r²SCAN, whose gap is too narrow. The cell has 144 sites, on r²SCAN's lattice, with one mean-value k-point and smooth cutoffs centred on 510 eV (HSE06 and HISS) and 540 eV (DD-r²SCAN and r²SCAN). Each charge's start came from a search of many sites, shapes and spins in r²SCAN and HSE06, on an earlier build, or from further HSE06 relaxations that bettered it. HSE06 relaxed those starts. To find two states that a downhill path joins, one charge's structure is then given the other charge and relaxed. Each method relaxed both states at those spins, and followed each along the line through the minima, with closed shells kept unpolarised. Lower electronic states were searched for at both minima's structures, and not at the other points. The points take a looser SCF tolerance than the default, which moved a test's energy by under 0.2 meV. Where the carrier leaves its orbital on the defect, the difference of the two curves is extended as a straight line. Levels have Kumagai and Oba's correction (Phys. Rev. B 89, 195205), and count from that method's own band edges. The ions beyond the cell are added, as a second vibration that a point charge displaces, to the relaxation energies, Huang–Rhys factors, light, barriers and cross-sections. Cross-sections follow Alkauskas, Yan and Van de Walle (Phys. Rev. B 90, 075202), on each method's anharmonic curves. All take HSE06's electron–phonon coupling with the bands within 26 meV of the edge, uncorrected for the cell's charge, and a point charge's Sommerfeld factor at HSE06's harmonic mean mass. That analysis is by our own code. There is no spin–orbit coupling, dispersion term, vibrational entropy or narrowing of the gap by vibrations.", "lab_check": {"result": "This kind missed most of the marks that were set before it was compared with measurements. Only its levels passed. The figures are HSE06's, mostly for Si, Ge and GaN, and no gate oxide or silicon nitride was checked.", "levels": "Passed in HSE06 and DD-r²SCAN, and missed in the other two. 55 of 57 were found, and missed by 0.13 eV on average (10% of the gap), and by up to 0.67. DD-r²SCAN's missed by 0.13, HISS's by 0.18 and r²SCAN's by 0.28. Differences within a host missed by 0.14 eV, which is 90% of their mean size, though those over 0.2 eV had the right sign in 93% of pairs. The only three in oxides (Ga₂O₃ and ZnO) were all about 0.4 eV too shallow (34 to 71% of their depth). HSE06's gaps of GaN and AlN are 8% too narrow, and the other hybrids' 5 to 16% too wide. Oxides' gaps may be further off.", "relaxation_energies": "Missed. 20 were too large by 0.17 eV on average (53% of the measured mean), as an offset and not a factor, and the other hybrids' were larger still. In GaN about 0.07 eV of that comes from how the measured ones are defined. Changes within a host were good to 28%, and those over 0.1 eV had the right sign in 96% of pairs. Ten phonon energies were 37% too low, largely as they leave out the ions beyond the cell.", "light": "Missed. All 16 energies were too low, by 0.45 eV on average (17%; DD-r²SCAN's missed by 12% and HISS's by 11%) and by up to 1.3 in ZnO, though changes over 0.2 eV within a host all had the right sign. Ten widths in GaN were within 11% on average, but their order was unreliable.", "cross_sections": "Missed badly. 30 of 44 got a value. The 16 that release under three times their relaxation energy were off by a median factor of 10, and by up to 10⁵. The other 14 were off by a median factor of about 6,000, and by up to 10¹⁰ or more, nearly all too low, as were all 7 at attractive centres.", "barriers": "Missed. The cross-sections' own had a value for only 11, which missed by 0.02 eV on average, or as much as their size. Of the 16 classical barriers on the curves, 8 were under 0.1 eV, and the rest were 0.12 to 2.3 eV. So a high barrier or a small cross-section here doesn't show that the real capture is slow."}, "known_error": "A random sample, of 69 levels of 25 defects, was repeated in HSE06 in a cell about twice as large, at one k-point. In gaps over 2 eV the levels moved by 0.3% of the gap on average, the relaxation energies by 1.5% of their mean and the barriers by 5% of theirs. In narrower gaps those were 1.3%, 7% and 27%, the last mostly in a few cases. Cross-sections typically moved under twofold, but at worst by over 10⁵ (in Ge). By the later, fuller set of those repeats, about one in nine distances between the minima, and one in seven Huang–Rhys factors, moved by 10% or more. Searching 26 crossings in all coordinates changed their barriers by about 20% of their mean, and lowered 5 by over 0.1 eV. In a small cell, VASP's HSE06 repeated 172 sums of the two relaxation energies to 0.3% of their mean in the wider gaps, and to 0.5% in the narrower. In one more it ended in another electronic state, and was 55% higher. A barrier that rests on an extended curve is rough. Searching 61 defects again, with three times the random moves, found a lower state at 7 of their 183 stable charges (4%).", "definitions": "Q is the mass-weighted distance along the straight line from the higher charge's minimum (x = 0) to the lower's (x = 1). A charge's relaxation energy is its energy at the other's structure above its own minimum. Its phonon energy is from the cell's curvature along Q about that minimum, and its Huang–Rhys factor counts the phonons in its relaxation. A barrier on the curves is the least classical energy at which the two states meet, with the carrier at its band's edge. Tunnelling or a crossing off the line can make a real activation energy far lower, and a repulsive centre's field adds to it. Marcus's is (released − λ)²/4λ, for the mean relaxation energy λ, where the two are within twofold. A capture is inverted if it releases more than the final charge's relaxation energy. Light's energies are vertical ones, between the level and that band's edge. They're given where they lie in the gap and both charges keep the carrier on the defect, and don't show that it glows. A width is at half height, for a Gaussian. It takes one vibration along the line for all those in the cell, and so is narrower than they would give wherever soft and stiff ones both take part. A cross-section is for direct capture by many phonons alone, into one final structure, and is the coefficient over √(3kT/m), with the density-of-states mass. It leaves out capture through excited or hydrogen-like states, other vibrations, Auger capture and light, so a real one can be far larger. The carrier is taken to be in its band, though many oxides trap holes by themselves. A host's atom between the sites, with an empty site beside it, has sometimes just swung aside by about 1 Å, with its bonds whole. A small v is a vacancy.", "notes_with_values_in_HSE06_unless_they_name_another_method": ["In this host HSE06 traps a hole with no defect, about 0.35 eV from its band's edge. So a defect binds one only by as much as its level is deeper than that.", "Some of these results are doubtful; see the notes after them."], "band_gap_eV": {"HSE06": 5.62, "DD-r²SCAN": 6.33, "HISS": 6.49, "r²SCAN": 4.47}, "level_above_valence_band_eV": {"HSE06": 0.49, "DD-r²SCAN": 0.86, "HISS": 0.96, "r²SCAN": -0.11}, "distance_between_the_minima_u½Å": {"HSE06": 3.12, "DD-r²SCAN": 2.82, "HISS": 2.92, "r²SCAN": 2.38}, "longest_move_of_an_atom_Å": {"HSE06": 0.3, "DD-r²SCAN": 0.16, "HISS": 0.17, "r²SCAN": 0.17}, "part_of_each_relaxation_energy_from_ions_beyond_the_cell_eV": 0.29, "states": [{"charge": 1, "net_spin_μB": 1, "structure_in_HSE06": "One Y lies on a 7-fold site of Hf, with 8 O at 2.19 to 3.00 Å. One Y lies on a 7-fold site of Hf, with 8 O at 2.13 to 2.88 Å. Those two atoms are 4.04 Å apart. Of the host's other atoms, these have drawn together: O–O from 2.72 to 1.45 Å. Of the host's other atoms, these have drawn apart: O–Hf from 2.14 to 3.18 Å.", "relaxation_is_a_rough_one_from_an_extended_curve_in": "HSE06, DD-r²SCAN and r²SCAN", "relaxation_energy_eV": {"HSE06": 1.0, "DD-r²SCAN": 1.12, "HISS": 1.28, "r²SCAN": 0.8}, "phonon_energy_meV": {"HSE06": 27, "DD-r²SCAN": 31, "HISS": 32, "r²SCAN": 23}, "Huang_Rhys_factor": {"HSE06": 30.0, "DD-r²SCAN": 31.0, "HISS": 35.0, "r²SCAN": 26.0}}, {"charge": 0, "net_spin_μB": 0, "structure_in_HSE06": "One Y lies on a 7-fold site of Hf, with 8 O at 2.20 to 3.01 Å. One Y lies on a 7-fold site of Hf, with 8 O at 2.11 to 2.95 Å. Those two atoms are 4.02 Å apart. Of the host's other atoms, these have drawn together: O–O from 2.72 to 1.45 Å. Of the host's other atoms, these have drawn apart: O–Hf from 2.14 to 3.18 Å.", "relaxation_energy_eV": {"HSE06": 1.57, "DD-r²SCAN": 1.33, "HISS": 1.41, "r²SCAN": 1.01}, "phonon_energy_meV": {"HSE06": 35, "DD-r²SCAN": 34, "HISS": 35, "r²SCAN": 34}, "Huang_Rhys_factor": {"HSE06": 41.0, "DD-r²SCAN": 34.0, "HISS": 36.0, "r²SCAN": 25.0}}], "electron_capture": {"reaction": "Y_Hf–Y_Hf(+1) + e⁻ → Y_Hf–Y_Hf(0)", "centre": "attractive", "energy_released_eV": {"HSE06": 5.13, "DD-r²SCAN": 5.47, "HISS": 5.53, "r²SCAN": 4.58}, "barrier_rests_on_an_extended_curve_in": "r²SCAN", "barrier_on_the_curves_eV": {"DD-r²SCAN": "over 2.5", "HISS": "over 2.5"}, "Marcus's_barrier_eV": {"HSE06": "over 2.5", "DD-r²SCAN": "over 2.5", "HISS": "over 2.5", "r²SCAN": "over 2.5"}, "emitted_light_eV": {"HSE06": 3.56, "DD-r²SCAN": 4.14, "HISS": 4.12, "r²SCAN": 3.56}, "its_width_at_0_K_eV": {"HSE06": 0.64, "DD-r²SCAN": 0.57, "HISS": 0.58, "r²SCAN": 0.56}, "doubts_on_the_cross_section": "In HSE06 the capture releases over three times its relaxation energy, where one vibration gives far too little, and other routes usually take over. An attractive centre often captures much faster through its hydrogen-like states.", "direct_multiphonon_cross_section_at_300_K_cm²": {"HSE06": "under 1e-24", "DD-r²SCAN": "under 1e-24", "HISS": "under 1e-24", "r²SCAN": "under 1e-24"}, "in_HSE06": {"coupling_eV_per_u½Å": 0.0099, "coupling_taken_at": "Y_Hf–Y_Hf(+1)", "Sommerfeld_factor_at_300_K": 9.2}}, "hole_capture": {"reaction": "Y_Hf–Y_Hf(0) + h⁺ → Y_Hf–Y_Hf(+1)", "centre": "neutral", "energy_released_eV": {"HSE06": 0.49, "DD-r²SCAN": 0.86, "HISS": 0.96, "r²SCAN": -0.11}, "barrier_rests_on_an_extended_curve_in": "HSE06, DD-r²SCAN and r²SCAN", "barrier_on_the_curves_eV": {"HSE06": 0.09, "DD-r²SCAN": 0.02, "HISS": 0.03}, "Marcus's_barrier_eV": {"HSE06": 0.12, "DD-r²SCAN": 0.03, "HISS": 0.03, "r²SCAN": 0.29}, "absorbed_light_that_frees_the_carrier_eV": {"HSE06": 2.06, "DD-r²SCAN": 2.19, "HISS": 2.38, "r²SCAN": 0.9}, "doubts_on_the_cross_section": "A value over 1.7e-14 cm² passes what s-wave scattering allows at 300 K, so it only shows that the capture is very fast.", "direct_multiphonon_cross_section_at_300_K_cm²": {"HSE06": 4.2e-15, "DD-r²SCAN": 3.6e-14, "HISS": 2.8e-14, "r²SCAN": 1.1e-18}, "its_range_among_the_hybrids_in_decades": 0.9, "in_HSE06": {"coupling_eV_per_u½Å": 0.052, "coupling_taken_at": "Y_Hf–Y_Hf(+1)", "Sommerfeld_factor_at_300_K": 1.0, "coefficient_at_300_K_cm³_per_s": 3.1e-08, "cross_section_cm²": {"150 K": 2.4e-15, "450 K": 6.1e-15}, "its_activation_energy_near_300_K_eV": 0.03}}, "agreement_between_methods": {"the_level_lies": {"in the gap's lower half": "HSE06, DD-r²SCAN and HISS", "outside the gap": "r²SCAN"}, "the_lower_barrier_on_the_curves_is": {"the hole's": "HSE06, DD-r²SCAN, HISS and r²SCAN"}, "the_electron's_capture_is": {"inverted": "HSE06, DD-r²SCAN, HISS and r²SCAN"}, "the_hole's_capture_is": {"not inverted": "HSE06, DD-r²SCAN, HISS and r²SCAN"}, "range_of_λ_among_the_hybrids_as_percent_of_its_mean": 9}, "atoms_in_HSE06": {"orbital_that_takes_the_carrier": "By Löwdin's projections at x = 0.5 and one k-point, which can make like atoms differ, it has 45% on O16 (mostly p) and 31% on O13 (mostly p), and 8% on the half of the atoms that is furthest from the defect.", "bonds_and_near_distances_that_change_most_Å_from_+1_to_0": ["O13–O16 2.30 → 2.70", "Zr1–O13 2.552 → 2.196", "Zr3–O16 2.130 → 2.022", "Hf2–O16 2.240 → 2.140", "O18–Zr3 2.173 → 2.258", "O17–Zr2 2.159 → 2.241", "Hf1–O15 2.223 → 2.297"], "columns": "atom | place at x = 0, in Å from the defect's middle | move to x = 1, in Å | moments at x = 0 and 1, in μB | Bader charges likewise", "about_those_places": "The cell is periodic, and some of these atoms lie nearer to each other, or to the defect's middle, by their images in the next cell than by these places."}, "curves_in_HSE06": {"columns": "x | Q in u½Å | the cell's energy in eV above its own minimum, of Y_Hf–Y_Hf(+1) | of Y_Hf–Y_Hf(0). Brackets mark a point that the curve leaves out, as one charge's electrons are changing their state there or before it, and a dash one that wasn't obtained.", "points": ["-1.46 | -4.55 | 2.638 | (8.003)", "-1.12 | -3.51 | 1.436 | 6.021", "-0.78 | -2.43 | 0.632 | 4.149", "-0.42 | -1.31 | 0.168 | 2.599", "0.00 | 0.00 | 0.000 | 1.286", "0.25 | 0.78 | 0.051 | 0.728", "0.50 | 1.56 | 0.193 | 0.328", "0.75 | 2.34 | 0.402 | 0.084", "1.00 | 3.12 | (0.560) | 0.000", "1.32 | 4.13 | (0.711) | 0.155", "1.63 | 5.10 | – | 0.626", "1.92 | 6.00 | – | 1.435", "2.20 | 6.87 | – | 2.645"]}, "repeats": {"HSE06_in_96_sites_at_one_k_point": {"note": "A relaxation energy is a rough one, from an extended curve.", "level_above_valence_band_eV": 0.47, "distance_u½Å": 2.75, "relaxation_energies_eV": [0.94, 1.26], "barriers_eV": {"electron": "over 2.5", "hole": 0.08}}}, "host_crystal": {"primitive_cell_Å": ["0.0000 5.0511 0.0000", "-0.0077 0.0000 5.0781", "5.2654 0.0000 -0.0080"], "supercell_matrix": [[-2, 1, -1], [1, -2, -1], [-1, -2, 1]], "nearest_image_Å": 12.5, "means_over_directions_in_r²SCAN": {"optical_permittivity": 4.88, "static_permittivity": 23.6, "mean_longitudinal_optical_phonon_meV": 83}, "masses_of_one_band_and_valley_in_HSE06": {"electron": {"density_of_states": 1.8, "harmonic_mean": 1.8}, "hole": {"density_of_states": 2.5, "harmonic_mean": 1.7}}}, "notes_on_the_results": {"notes_with_values_in_HSE06_unless_they_name_another_method": ["The search for starts, in HSE06 or r²SCAN, met a state a little under its own lowest Y_Hf–Y_Hf(+1), at this charge or another, in which the host had rearranged further or another defect had formed. That state wasn't taken as a start.", "In r²SCAN the level lies outside the gap, so one of the two charges would give up its carrier to a band.", "With no defect, this host traps two holes in HSE06 as an O–O bond, and this level is little deeper than that, if at all. "]}, "run_times": ["HSE06 relaxation and search for lower electronic states in our DFT code, 3 runs (144 atoms): 31 to 32 s each on one H100.", "HSE06 in our DFT code: both charges' relaxations, the points of both curves, and the searches for lower electronic states, 2 runs (96 to 144 atoms): 145 to 204 s each on one H100.", "HSE06 relaxation of the perfect supercell, and band edges in the primitive cell, in our DFT code, 2 runs (96 to 144 atoms): 12 to 24 s each on one H200.", "HSE06 electron–phonon couplings with the band edges in our DFT code (144 atoms): 102 s on one H100.", "DD-r²SCAN in our DFT code: both charges' relaxations, the points of both curves, and the searches for lower electronic states (144 atoms): 374 s on one H100.", "DD-r²SCAN relaxation of the perfect supercell, and band edges in the primitive cell, in our DFT code (144 atoms): 24 s on one H200.", "HISS in our DFT code: both charges' relaxations, the points of both curves, and the searches for lower electronic states (144 atoms): 286 s on one H100.", "HISS relaxation of the perfect supercell, and band edges in the primitive cell, in our DFT code (144 atoms): 34 s on one H200.", "r²SCAN in our DFT code: both charges' relaxations, the points of both curves, and the searches for lower electronic states (144 atoms): 1,518 s on 32 vCPUs (AMD EPYC 9755).", "r²SCAN relaxation of the perfect supercell, and band edges in the primitive cell, in our DFT code (144 atoms): 17 s on 32 vCPUs (AMD EPYC)."]}